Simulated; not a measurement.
{"material": "amorphous SiO₂/largely crystalline HfO₂ with an oxide layer of 75% B and 25% Ce", "family": "dipole layers between amorphous silica and largely crystalline hafnia", "design": {"dopant": "B", "codopant": "Ce", "share": 25}, "added_cations_1e14_per_cm2": {"B": 5.44, "Ce": 1.81}, "method": "Learned potentials made this structure. NEP89 quenched the two films, and PET-MAD relaxed them, and then, with every mass set to 25 u, melted the middle of the stack at 5000 K, held it at 3200 K for 4.5 ps, cooled it to 1400 K in 9 ps and then to 100 K, and relaxed it. r²SCAN at 500 eV (PAW, Γ point, dipole correction) then relaxed it for up to 12 steps, towards 0.12 eV/Å. Atoms tagged 0 stayed where the potentials put them, and those tagged 2 moved as one body. The undoped stacks' and crystalline oxides' values were calculated beforehand in the DFT code, with the same PAW files. A threshold shift is the vacuum step of a blank, which is the same stack with a layer of HfO₂, less this stack's.", "check_against_measurements": "This method missed its check: for six elements, differences between mean shifts were 0.32 V off, where 0.25 was allowed and predicting no change gives 0.44. That supports a large change's direction, and not its size. The other quantities are unchecked. No measured shift was compared for B. No measured shift was compared for Ce.", "limits": "There is no silicon channel, gate metal or fixed charge, and the layer was put at the interface by hand. The potentials have no explicit long-range electrostatics. PET-MAD's energies favour large dipoles more than r²SCAN's do, so it probably exaggerates differences between layers. The slab's free faces can set its gap. The melt's height is fixed by an assumed volume for each oxide, which the added thickness mostly repeats.", "note": "This is one small glass. Its step scatters from glass to glass by 0.6 to 1.2 V, depending on the layer, so only the mean of many is a prediction. A state's shares are as the DFT code divides it among the atoms, and another division would give other shares.", "zero_of_the_shifts": "The blank only adds HfO₂ to HfO₂, which should shift nothing, yet its vacuum step lies 0.26 ± 0.05 V from that of the stack with no layer, for an unknown cause. So the zero of these shifts is unsure by about that much, and those from the blank were mostly more negative than the measured ones.", "threshold_shift_of_all_cells_V": {"mean": -0.508, "standard_error": 0.073, "cells": 122, "mean_from_the_stack_with_no_layer": -0.241}, "r2SCAN": {"vacuum_step_hafnia_less_silica_eV": -1.54, "slab_gap_eV": 1.794, "highest_filled_state_shares": {"O": 0.95, "Si": 0.02, "Hf": 0.01, "Ce": 0.01, "B": 0.0}, "lowest_empty_state_shares": {"O": 0.03, "Si": 0.0, "Hf": 0.0, "Ce": 0.96, "B": 0.0}, "threshold_shift_V": -0.3, "largest_force_left_eV_per_angstrom": 0.259, "dopants": {"B": {"effective_coordination_number": 2.99, "oxygen_bond_angstrom": 1.366, "share_of_its_oxygens_on_Si": 0.12, "share_of_its_oxygens_on_Hf": 0.82}, "Ce": {"effective_coordination_number": 4.31, "oxygen_bond_angstrom": 2.188, "share_of_its_oxygens_on_Si": 0.29, "share_of_its_oxygens_on_Hf": 0.43}}, "Si_O_Si_bridges": 44, "oxygens_on_one_Si": 8, "O_O_bonds": 0}, "structure_from_the_learned_potentials": {"cell_angstrom": [10.5, 10.5, 29.0], "elements": "O Si O Si O O Si Si O Si O Si O O O O Si O O O O Si Si O O O Si O O O O O Si O O O O Si O O O O Si O O Si Si Si O O O Si O O Si O O O O O O Si Si O O O O O Si Si Si Si O Hf O O Hf O O O Hf Hf O O O Hf O Hf O Hf O O Hf O O O O Hf O O O O O Hf Hf O O Hf Hf O O Hf Hf O Hf O O Hf O O O O O O O O Hf O Hf O Hf O O O O O O Hf O O O Hf Hf Hf Ce B O O Ce O B B O O B O B O O O O B O O O", "tags": "001110000111110001010111100110010101011101101011111100110110000000000011112222222112121111212222121111112121222222222121111222211122121211112111111111111111111111111", "positions_angstrom": [[10.264, 2.8, 5.532], [2.263, 7.018, 7.077], [2.594, 6.992, 15.466], [8.448, 0.233, 13.567], [3.404, 8.03, 11.087], [3.798, 2.827, 8.321], [10.419, 5.594, 7.572], [8.931, 3.667, 6.041], [3.517, 6.931, 6.074], [8.866, 7.711, 14.358], [5.367, 1.595, 10.17], [4.206, 2.733, 9.919], [9.358, 4.216, 12.199], [3.497, 10.437, 9.911], [2.628, 7.058, 8.657], [5.298, 7.05, 7.897], [6.586, 6.3, 8.49], [0.999, 0.108, 10.952], [7.691, 7.498, 8.555], [8.816, 6.412, 10.713], [1.378, 5.684, 6.893], [2.513, 0.686, 10.969], [4.837, 8.211, 11.786], [9.291, 2.516, 10.106], [2.79, 2.285, 10.642], [4.754, 1.205, 6.38], [3.985, 2.627, 6.717], [5.658, 9.314, 10.85], [4.388, 0.627, 14.414], [5.816, 10.239, 8.351], [1.142, 0.468, 6.162], [2.044, 5.601, 17.658], [9.658, 3.0, 8.602], [4.941, 8.758, 13.302], [2.437, 2.69, 6.169], [2.143, 5.669, 11.005], [10.167, 6.987, 8.349], [8.392, 5.532, 12.057], [4.575, 4.057, 10.853], [5.321, 6.667, 11.861], [7.506, 3.908, 5.255], [0.999, 7.99, 10.487], [5.136, 10.481, 9.839], [3.308, 9.922, 7.472], [0.696, 2.586, 12.162], [5.055, 7.336, 6.31], [0.457, 9.416, 9.971], [9.045, 7.46, 9.467], [6.303, 5.554, 9.822], [8.862, 1.332, 12.396], [9.371, 9.02, 9.884], [5.681, 5.23, 11.24], [1.452, 8.335, 6.568], [1.031, 9.946, 8.569], [2.335, 7.101, 10.285], [6.82, 0.095, 13.565], [5.306, 8.948, 6.086], [6.955, 4.726, 12.073], [3.8, 5.069, 13.672], [5.923, 6.235, 5.444], [10.247, 4.506, 8.754], [1.723, 9.815, 7.147], [6.281, 4.722, 6.016], [6.855, 5.044, 7.505], [4.933, 3.802, 6.088], [8.547, 2.899, 7.424], [9.44, 5.187, 6.351], [0.447, 2.175, 8.017], [0.943, 2.064, 6.448], [4.836, 10.209, 7.045], [5.548, 9.887, 14.298], [9.641, 2.626, 11.723], [2.659, 9.373, 15.526], [2.848, 0.776, 15.979], [0.71, 6.426, 23.682], [0.705, 8.868, 23.744], [9.46, 2.48, 23.321], [2.456, 6.476, 21.723], [4.206, 6.425, 23.68], [2.457, 1.228, 21.739], [2.456, 7.722, 23.312], [6.021, 6.043, 19.323], [1.206, 1.472, 15.39], [9.456, 9.2, 21.93], [7.773, 10.417, 20.163], [5.959, 2.48, 23.321], [5.271, 7.325, 17.757], [6.009, 0.747, 19.544], [9.943, 3.237, 19.291], [2.382, 6.444, 19.446], [5.954, 6.48, 21.722], [3.201, 0.386, 12.407], [0.709, 5.063, 22.205], [2.457, 3.946, 21.924], [7.708, 8.868, 23.745], [0.708, 3.625, 23.74], [9.455, 5.943, 17.955], [9.457, 7.724, 23.314], [6.49, 4.822, 17.857], [5.382, 9.506, 18.472], [7.28, 7.642, 19.165], [4.178, 0.161, 20.236], [4.149, 5.497, 19.977], [7.085, 8.782, 17.284], [4.207, 10.315, 22.221], [0.733, 0.186, 20.049], [9.46, 6.476, 21.726], [9.193, 7.068, 19.549], [7.708, 10.316, 22.224], [5.959, 3.951, 21.926], [7.709, 1.183, 23.698], [2.458, 2.478, 23.322], [0.707, 10.315, 22.222], [9.461, 3.946, 21.922], [7.711, 5.062, 22.203], [0.711, 1.181, 23.698], [4.205, 8.866, 23.742], [9.19, 1.283, 19.618], [4.209, 1.18, 23.697], [7.24, 0.409, 17.632], [9.187, 8.794, 18.246], [3.371, 8.151, 18.939], [1.101, 8.137, 16.834], [5.958, 9.204, 21.934], [7.711, 3.625, 23.736], [5.958, 1.232, 21.739], [5.957, 7.722, 23.312], [3.548, 2.702, 16.663], [9.98, 1.976, 16.175], [8.925, 0.925, 14.939], [4.207, 5.062, 22.205], [2.456, 9.201, 21.931], [1.784, 2.998, 19.343], [9.458, 1.227, 21.74], [0.689, 7.765, 19.592], [7.706, 6.428, 23.676], [2.29, 0.24, 17.866], [2.593, 1.224, 19.597], [0.787, 5.048, 20.054], [10.07, 0.81, 17.817], [4.207, 3.623, 23.738], [8.328, 4.136, 18.163], [0.44, 5.8, 16.313], [0.575, 9.384, 18.314], [2.134, 4.141, 12.594], [4.594, 8.37, 18.4], [8.31, 6.62, 13.25], [8.007, 2.528, 16.831], [3.5, 5.058, 15.65], [3.282, 2.489, 13.567], [3.635, 1.232, 13.372], [0.701, 3.768, 19.528], [10.19, 6.95, 14.895], [9.035, 9.179, 13.566], [7.02, 1.618, 17.025], [9.924, 3.988, 16.566], [2.146, 8.194, 15.912], [7.874, 5.277, 20.018], [5.793, 9.453, 15.801], [5.758, 2.027, 16.684], [7.938, 7.941, 15.682], [4.636, 2.357, 17.399], [7.512, 2.384, 19.376], [4.545, 2.083, 18.739], [1.542, 4.609, 14.991]]}, "structure_after_r2SCAN": {"cell_angstrom": [10.5, 10.5, 29.0], "elements": "O Si O Si O O Si Si O Si O Si O O O O Si O O O O Si Si O O O Si O O O O O Si O O O O Si O O O O Si O O Si Si Si O O O Si O O Si O O O O O O Si Si O O O O O Si Si Si Si O Hf O O Hf O O O Hf Hf O O O Hf O Hf O Hf O O Hf O O O O Hf O O O O O Hf Hf O O Hf Hf O O Hf Hf O Hf O O Hf O O O O O O O O Hf O Hf O Hf O O O O O O Hf O O O Hf Hf Hf Ce B O O Ce O B B O O B O B O O O O B O O O", "tags": "001110000111110001010111100110010101011101101011111100110110000000000011112222222112121111212222121111112121222222222121111222211122121211112111111111111111111111111", "positions_angstrom": [[10.264, 2.8, 5.532], [2.263, 7.018, 7.077], [2.916, 7.562, 15.139], [8.549, 0.28, 13.439], [3.384, 8.123, 11.056], [3.798, 2.827, 8.321], [10.419, 5.594, 7.572], [8.931, 3.667, 6.041], [3.517, 6.931, 6.074], [9.024, 7.876, 14.182], [5.391, 1.628, 10.166], [4.222, 2.757, 9.906], [9.33, 4.289, 12.213], [3.515, 10.486, 9.804], [2.628, 7.058, 8.657], [5.298, 7.05, 7.897], [6.586, 6.3, 8.49], [1.041, 0.123, 10.947], [7.691, 7.498, 8.555], [8.818, 6.448, 10.705], [1.378, 5.684, 6.893], [2.552, 0.698, 10.892], [4.836, 8.264, 11.721], [9.268, 2.559, 10.102], [2.816, 2.303, 10.631], [4.754, 1.205, 6.38], [3.985, 2.627, 6.717], [5.669, 9.359, 10.814], [4.657, 0.746, 14.189], [5.816, 10.239, 8.351], [1.142, 0.468, 6.162], [2.262, 6.053, 17.348], [9.658, 3.0, 8.602], [4.994, 8.756, 13.249], [2.437, 2.69, 6.169], [2.216, 5.714, 11.009], [10.167, 6.987, 8.349], [8.379, 5.61, 12.057], [4.59, 4.071, 10.846], [5.308, 6.726, 11.723], [7.506, 3.908, 5.255], [0.99, 7.995, 10.488], [5.15, 10.526, 9.815], [3.308, 9.922, 7.472], [0.748, 2.766, 12.058], [5.055, 7.336, 6.31], [0.463, 9.429, 9.976], [9.048, 7.484, 9.454], [6.366, 5.5, 9.81], [8.974, 1.453, 12.38], [9.378, 9.042, 9.872], [5.686, 5.253, 11.222], [1.452, 8.335, 6.568], [1.031, 9.946, 8.569], [2.347, 7.142, 10.277], [6.952, 0.038, 13.292], [5.306, 8.948, 6.086], [6.933, 4.82, 12.132], [4.041, 5.051, 13.57], [5.923, 6.235, 5.444], [10.247, 4.506, 8.754], [1.723, 9.815, 7.147], [6.281, 4.722, 6.016], [6.855, 5.044, 7.505], [4.933, 3.802, 6.088], [8.547, 2.899, 7.424], [9.44, 5.187, 6.351], [0.447, 2.175, 8.017], [0.943, 2.064, 6.448], [4.836, 10.209, 7.045], [5.689, 9.942, 14.111], [9.685, 2.749, 11.683], [2.553, 9.932, 15.14], [2.809, 1.359, 15.525], [0.865, 6.885, 23.356], [0.86, 9.326, 23.418], [9.615, 2.939, 22.995], [2.611, 6.934, 21.398], [4.361, 6.884, 23.355], [2.612, 1.686, 21.414], [2.611, 8.18, 22.987], [6.166, 6.45, 19.025], [1.121, 2.053, 15.052], [9.611, 9.659, 21.604], [7.924, 10.87, 19.822], [6.114, 2.938, 22.995], [5.309, 7.653, 17.549], [6.142, 1.166, 19.209], [10.099, 3.676, 18.99], [2.549, 6.908, 19.149], [6.109, 6.938, 21.397], [3.369, 0.356, 12.252], [0.864, 5.521, 21.879], [2.612, 4.404, 21.598], [7.863, 9.327, 23.42], [0.862, 4.083, 23.414], [9.628, 6.311, 17.665], [9.612, 8.182, 22.988], [6.599, 5.227, 17.556], [5.59, 9.839, 18.255], [7.464, 8.023, 18.827], [4.314, 0.621, 19.9], [4.287, 5.933, 19.685], [7.333, 9.2, 17.049], [4.362, 10.773, 21.896], [0.9, 0.623, 19.722], [9.615, 6.934, 21.401], [9.378, 7.462, 19.232], [7.863, 10.774, 21.898], [6.114, 4.409, 21.6], [7.864, 1.641, 23.372], [2.613, 2.936, 22.996], [0.862, 10.773, 21.896], [9.616, 4.404, 21.596], [7.866, 5.521, 21.877], [0.866, 1.639, 23.372], [4.36, 9.325, 23.416], [9.368, 1.726, 19.333], [4.364, 1.639, 23.371], [7.236, 0.88, 17.273], [9.376, 9.219, 17.95], [3.452, 8.662, 18.627], [1.254, 8.513, 16.507], [6.113, 9.663, 21.608], [7.866, 4.084, 23.41], [6.113, 1.69, 21.414], [6.112, 8.181, 22.987], [3.575, 3.176, 16.373], [9.894, 2.264, 15.883], [8.885, 0.901, 14.887], [4.362, 5.52, 21.879], [2.611, 9.659, 21.605], [1.945, 3.465, 19.032], [9.613, 1.685, 21.415], [0.853, 8.195, 19.277], [7.86, 6.886, 23.35], [2.371, 0.754, 17.486], [2.734, 1.675, 19.235], [0.929, 5.511, 19.723], [10.157, 1.214, 17.528], [4.362, 4.082, 23.412], [8.432, 4.516, 17.85], [0.576, 6.073, 16.089], [0.773, 9.796, 17.979], [2.235, 4.226, 12.618], [4.721, 8.774, 18.139], [8.331, 6.724, 13.229], [7.986, 2.992, 16.423], [3.77, 5.644, 15.482], [3.22, 2.352, 13.556], [3.793, 1.194, 13.21], [0.85, 4.218, 19.21], [10.401, 7.161, 14.609], [9.23, 9.287, 13.336], [7.016, 2.06, 16.615], [10.028, 4.306, 16.274], [2.261, 8.683, 15.556], [8.03, 5.694, 19.707], [5.959, 9.572, 15.617], [5.762, 2.452, 16.233], [8.174, 8.185, 15.53], [4.696, 2.776, 17.021], [7.698, 2.824, 19.026], [4.694, 2.498, 18.363], [1.793, 5.037, 14.788]]}, "run_times": ["melt and quench of 2 cells with the learned potential PET-MAD, 64 runs (165 atoms): 2,127 to 4,550 s each on 4 vCPUs (AMD EPYC, Intel Xeon).", "r²SCAN relaxation, 126 runs (165 atoms): 375 to 9,217 s each on 16 vCPUs (AMD EPYC, Intel Xeon).", "HSE06 single point, 3 runs (165 atoms): 893 to 955 s each on 16 vCPUs (Intel Xeon).", "r²SCAN relaxation, with no result as it passed its time limit: 21,604 s on 16 vCPUs (Intel Xeon)."]}